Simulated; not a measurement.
{"material": "amorphous Sc₀.₉Ca₀.₁O₁.₄₅ on 4H-SiC", "family": "amorphous insulators on GaN and silicon carbide", "design": {"channel": "4H-SiC", "host": "Sc", "guest": "Ca", "share": 0.1, "nitrogen": 0}, "what": "one periodic stack of amorphous Sc₀.₉Ca₀.₁O₁.₄₅ and 4H-SiC(0001), with two interfaces", "formula": "Ca4Sc36C120H24O70Si120", "method": "Quenched from the melt with the learned potential PET-MAD, and partly relaxed in r²SCAN with the channel's inner planes held. The barriers use this stack's line-up, HSE06 edges for the channel, and dielectric-dependent PBE0 edges for the vibrating glass. The channel is two mirrored halves, whose backs are capped with hydrogen and face each other across a gap.", "check_against_measurements": {"summary": "Barriers for holes were compared with 18 photoemission values from three groups, mostly of simple oxides on GaN. A change of insulator within one group's values was 0.63 eV off, against 1.03 eV for predicting no change, but among the metal oxides alone it was hardly better than predicting no change. Barriers for electrons failed the same check (1.6 eV off, no better than no change), and oxynitrides, the interface's own dipole and the other properties are unchecked.", "properties": {"barrier for holes": {"bar": "missed, with an error in a change of 0.63 eV, where 0.5 was allowed and predicting no change gives 1.03", "least_change_taken_as_resolved": "0.65 eV"}}, "failed": {"barrier for electrons": "an error in a change of 1.63 eV, against a bar of 0.50 and 1.60 for predicting no change"}}, "known_limit": "Against 12 measured cases on GaN and SiC, ten of this method's conduction edges were within about 0.8 eV, as often high as low. MgO's was about 3 eV too low, and that of an oxide of Al and Ti 1.5 eV too high. So a change in the barrier for electrons between insulators was no better than predicting none.", "caveats": ["By our own rule, a cell is partly crystallised if its cations' strongest Bragg peak is over half a perfect crystal's. Glassy ones have 0.15 to 0.4 of it, and some lie between.", "The hybrid's gaps of these glasses can miss those of real films by about 2 eV either way. Silica's is 9.9 eV against a measured 8.9 (Afanas'ev and Stesmans, 2000), and MgO's barriers on GaN are 2.3 eV for holes and 0.1 for electrons, against a measured 1.2 and 2.8 (Supardan and colleagues, 2019)."], "quench_ps": 13.8, "partly_crystallised": false, "strongest_bragg_peak_of_the_cations": 0.449, "barriers_ev": {"electrons": 0.846, "holes": 2.089}, "r2scan_gap_at_one_k_point_ev": 2.984, "largest_force_left_ev_angstrom": 0.108, "structure_from_learned_potential": {"lattice_angstrom": [[9.228, 5.328, 0.0], [-9.228, 5.328, 0.0], [0.0, 0.0, 43.8]], "sites_fractional": [["Si", 0.0047, 0.5008, 0.6259], ["Si", 0.1649, 0.834, 0.6257], ["Si", 0.0012, 0.0025, 0.624], ["Si", 0.1657, 0.3324, 0.6272], ["Si", 0.336, 0.6678, 0.628], ["Si", 0.3338, 0.1647, 0.6259], ["Si", 0.4996, 0.4978, 0.6265], ["Si", 0.6681, 0.8308, 0.6257], ["Si", 0.5012, 0.0006, 0.6254], ["Si", 0.6714, 0.3387, 0.6261], ["Si", 0.835, 0.6676, 0.6245], ["Si", 0.8332, 0.1689, 0.6249], ["C", 0.1702, 0.6689, 0.6122], ["C", 0.3338, 0.9989, 0.6114], ["C", 0.1693, 0.169, 0.6115], ["C", 0.3333, 0.4999, 0.6129], ["C", 0.5015, 0.8333, 0.6122], ["C", 0.5011, 0.3329, 0.6119], ["C", 0.6662, 0.6642, 0.6113], ["C", 0.8325, 0.0004, 0.6112], ["C", 0.6663, 0.1687, 0.6115], ["C", 0.8377, 0.5022, 0.6113], ["C", 0.0001, 0.8346, 0.6106], ["C", 0.0017, 0.3337, 0.6112], ["Si", 0.1676, 0.6671, 0.5687], ["Si", 0.3334, 0.9998, 0.5682], ["Si", 0.1674, 0.1676, 0.5683], ["Si", 0.3331, 0.5, 0.569], ["Si", 0.4998, 0.833, 0.5686], ["Si", 0.5001, 0.3333, 0.5685], ["Si", 0.6662, 0.666, 0.5682], ["Si", 0.8328, 1.0, 0.5681], ["Si", 0.6664, 0.1671, 0.5682], ["Si", 0.8341, 0.5001, 0.5682], ["Si", 0.0, 0.8334, 0.5678], ["Si", 0.0007, 0.3336, 0.5683], ["C", 0.1667, 0.5, 0.5539], ["C", 0.3333, 0.8333, 0.5539], ["C", 0.1667, 1.0, 0.5539], ["C", 0.3333, 0.3333, 0.5539], ["C", 0.5, 0.6667, 0.5539], ["C", 0.5, 0.1667, 0.5539], ["C", 0.6667, 0.5, 0.5539], ["C", 0.8333, 0.8333, 0.5539], ["C", 0.6667, 1.0, 0.5539], ["C", 0.8333, 0.3333, 0.5539], ["C", 0.0, 0.6667, 0.5539], ["C", 0.0, 0.1667, 0.5539], ["Si", 0.1667, 0.5, 0.5107], ["Si", 0.3333, 0.8333, 0.5107], ["Si", 0.1667, 1.0, 0.5107], ["Si", 0.3333, 0.3333, 0.5107], ["Si", 0.5, 0.6667, 0.5107], ["Si", 0.5, 0.1667, 0.5107], ["Si", 0.6667, 0.5, 0.5107], ["Si", 0.8333, 0.8333, 0.5107], ["Si", 0.6667, 1.0, 0.5107], ["Si", 0.8333, 0.3333, 0.5107], ["Si", 0.0, 0.6667, 0.5107], ["Si", 0.0, 0.1667, 0.5107], ["C", 0.1667, 0.6667, 0.4963], ["C", 0.3333, 0.0, 0.4963], ["C", 0.1667, 0.1667, 0.4963], ["C", 0.3333, 0.5, 0.4963], ["C", 0.5, 0.8333, 0.4963], ["C", 0.5, 0.3333, 0.4963], ["C", 0.6667, 0.6667, 0.4963], ["C", 0.8333, 0.0, 0.4963], ["C", 0.6667, 0.1667, 0.4963], ["C", 0.8333, 0.5, 0.4963], ["C", 0.0, 0.8333, 0.4963], ["C", 0.0, 0.3333, 0.4963], ["Si", 0.1667, 0.6667, 0.4532], ["Si", 0.3333, 0.0, 0.4532], ["Si", 0.1667, 0.1667, 0.4532], ["Si", 0.3333, 0.5, 0.4532], ["Si", 0.5, 0.8333, 0.4532], ["Si", 0.5, 0.3333, 0.4532], ["Si", 0.6667, 0.6667, 0.4532], ["Si", 0.8333, 0.0, 0.4532], ["Si", 0.6667, 0.1667, 0.4532], ["Si", 0.8333, 0.5, 0.4532], ["Si", 0.0, 0.8333, 0.4532], ["Si", 0.0, 0.3333, 0.4532], ["C", 1.0, 0.5, 0.439], ["C", 0.1667, 0.8333, 0.439], ["C", 0.0, 0.0, 0.439], ["C", 0.1667, 0.3333, 0.439], ["C", 0.3333, 0.6667, 0.439], ["C", 0.3333, 0.1667, 0.439], ["C", 0.5, 0.5, 0.439], ["C", 0.6667, 0.8333, 0.439], ["C", 0.5, 1.0, 0.439], ["C", 0.6667, 0.3333, 0.439], ["C", 0.8333, 0.6667, 0.439], ["C", 0.8333, 0.1667, 0.439], ["Si", 1.0, 0.5, 0.3957], ["Si", 0.1667, 0.8333, 0.3957], ["Si", 0.0, 0.0, 0.3957], ["Si", 0.1667, 0.3333, 0.3957], ["Si", 0.3333, 0.6667, 0.3957], ["Si", 0.3333, 0.1667, 0.3957], ["Si", 0.5, 0.5, 0.3957], ["Si", 0.6667, 0.8333, 0.3957], ["Si", 0.5, 1.0, 0.3957], ["Si", 0.6667, 0.3333, 0.3957], ["Si", 0.8333, 0.6667, 0.3957], ["Si", 0.8333, 0.1667, 0.3957], ["C", 0.1667, 0.6667, 0.3813], ["C", 0.3333, 0.0, 0.3813], ["C", 0.1667, 0.1667, 0.3813], ["C", 0.3333, 0.5, 0.3813], ["C", 0.5, 0.8333, 0.3813], ["C", 0.5, 0.3333, 0.3813], ["C", 0.6667, 0.6667, 0.3813], ["C", 0.8333, 0.0, 0.3813], ["C", 0.6667, 0.1667, 0.3813], ["C", 0.8333, 0.5, 0.3813], ["C", 0.0, 0.8333, 0.3813], ["C", 0.0, 0.3333, 0.3813], ["H", 0.1667, 0.6667, 0.3569], ["H", 0.3333, 0.0, 0.3569], ["H", 0.1667, 0.1667, 0.3569], ["H", 0.3333, 0.5, 0.3569], ["H", 0.5, 0.8333, 0.3569], ["H", 0.5, 0.3333, 0.3569], ["H", 0.6667, 0.6667, 0.3569], ["H", 0.8333, 0.0, 0.3569], ["H", 0.6667, 0.1667, 0.3569], ["H", 0.8333, 0.5, 0.3569], ["H", 0.0, 0.8333, 0.3569], ["H", 0.0, 0.3333, 0.3569], ["Si", 0.9998, 0.4995, 0.9999], ["Si", 0.1646, 0.8329, 0.9984], ["Si", 0.9966, 0.002, 0.9988], ["Si", 0.1642, 0.3347, 0.9994], ["Si", 0.3338, 0.6677, 0.0007], ["Si", 0.3318, 0.1669, 0.9982], ["Si", 0.4995, 0.5002, 0.0023], ["Si", 0.6652, 0.8328, 0.9998], ["Si", 0.5031, 0.0044, 0.9989], ["Si", 0.6652, 0.3336, 0.0005], ["Si", 0.8316, 0.6702, 0.0007], ["Si", 0.8308, 0.1669, 1.0], ["C", 0.1661, 0.6674, 0.014], ["C", 0.3323, 0.9998, 0.0127], ["C", 0.1652, 0.1674, 0.013], ["C", 0.3315, 0.5001, 0.0146], ["C", 0.5001, 0.8354, 0.0138], ["C", 0.4981, 0.3321, 0.0147], ["C", 0.6657, 0.668, 0.0153], ["C", 0.8307, 0.9999, 0.0142], ["C", 0.6666, 0.1684, 0.0147], ["C", 0.8334, 0.502, 0.0137], ["C", 0.0004, 0.8364, 0.0137], ["C", 0.9981, 0.3333, 0.0144], ["Si", 0.1665, 0.667, 0.0573], ["Si", 0.3329, 0.9999, 0.0567], ["Si", 0.1664, 0.1666, 0.0568], ["Si", 0.3325, 0.4997, 0.0577], ["Si", 0.5002, 0.834, 0.0573], ["Si", 0.4993, 0.3325, 0.0576], ["Si", 0.6667, 0.6672, 0.058], ["Si", 0.8328, 0.9999, 0.0573], ["Si", 0.6665, 0.1668, 0.0575], ["Si", 0.8335, 0.5003, 0.0573], ["Si", 0.0004, 0.8343, 0.0571], ["Si", 0.9997, 0.3333, 0.0574], ["C", 0.1667, 0.5, 0.0717], ["C", 0.3333, 0.8333, 0.0717], ["C", 0.1667, 1.0, 0.0717], ["C", 0.3333, 0.3333, 0.0717], ["C", 0.5, 0.6667, 0.0717], ["C", 0.5, 0.1667, 0.0717], ["C", 0.6667, 0.5, 0.0717], ["C", 0.8333, 0.8333, 0.0717], ["C", 0.6667, 1.0, 0.0717], ["C", 0.8333, 0.3333, 0.0717], ["C", 0.0, 0.6667, 0.0717], ["C", 0.0, 0.1667, 0.0717], ["Si", 0.1667, 0.5, 0.115], ["Si", 0.3333, 0.8333, 0.115], ["Si", 0.1667, 1.0, 0.115], ["Si", 0.3333, 0.3333, 0.115], ["Si", 0.5, 0.6667, 0.115], ["Si", 0.5, 0.1667, 0.115], ["Si", 0.6667, 0.5, 0.115], ["Si", 0.8333, 0.8333, 0.115], ["Si", 0.6667, 1.0, 0.115], ["Si", 0.8333, 0.3333, 0.115], ["Si", 0.0, 0.6667, 0.115], ["Si", 0.0, 0.1667, 0.115], ["C", 0.1667, 0.6667, 0.1294], ["C", 0.3333, 0.0, 0.1294], ["C", 0.1667, 0.1667, 0.1294], ["C", 0.3333, 0.5, 0.1294], ["C", 0.5, 0.8333, 0.1294], ["C", 0.5, 0.3333, 0.1294], ["C", 0.6667, 0.6667, 0.1294], ["C", 0.8333, 0.0, 0.1294], ["C", 0.6667, 0.1667, 0.1294], ["C", 0.8333, 0.5, 0.1294], ["C", 0.0, 0.8333, 0.1294], ["C", 0.0, 0.3333, 0.1294], ["Si", 0.1667, 0.6667, 0.1725], ["Si", 0.3333, 0.0, 0.1725], ["Si", 0.1667, 0.1667, 0.1725], ["Si", 0.3333, 0.5, 0.1725], ["Si", 0.5, 0.8333, 0.1725], ["Si", 0.5, 0.3333, 0.1725], ["Si", 0.6667, 0.6667, 0.1725], ["Si", 0.8333, 0.0, 0.1725], ["Si", 0.6667, 0.1667, 0.1725], ["Si", 0.8333, 0.5, 0.1725], ["Si", 0.0, 0.8333, 0.1725], ["Si", 0.0, 0.3333, 0.1725], ["C", 1.0, 0.5, 0.1867], ["C", 0.1667, 0.8333, 0.1867], ["C", 0.0, 0.0, 0.1867], ["C", 0.1667, 0.3333, 0.1867], ["C", 0.3333, 0.6667, 0.1867], ["C", 0.3333, 0.1667, 0.1867], ["C", 0.5, 0.5, 0.1867], ["C", 0.6667, 0.8333, 0.1867], ["C", 0.5, 1.0, 0.1867], ["C", 0.6667, 0.3333, 0.1867], ["C", 0.8333, 0.6667, 0.1867], ["C", 0.8333, 0.1667, 0.1867], ["Si", 1.0, 0.5, 0.2299], ["Si", 0.1667, 0.8333, 0.2299], ["Si", 0.0, 0.0, 0.2299], ["Si", 0.1667, 0.3333, 0.2299], ["Si", 0.3333, 0.6667, 0.2299], ["Si", 0.3333, 0.1667, 0.2299], ["Si", 0.5, 0.5, 0.2299], ["Si", 0.6667, 0.8333, 0.2299], ["Si", 0.5, 1.0, 0.2299], ["Si", 0.6667, 0.3333, 0.2299], ["Si", 0.8333, 0.6667, 0.2299], ["Si", 0.8333, 0.1667, 0.2299], ["C", 0.1667, 0.6667, 0.2443], ["C", 0.3333, 0.0, 0.2443], ["C", 0.1667, 0.1667, 0.2443], ["C", 0.3333, 0.5, 0.2443], ["C", 0.5, 0.8333, 0.2443], ["C", 0.5, 0.3333, 0.2443], ["C", 0.6667, 0.6667, 0.2443], ["C", 0.8333, 0.0, 0.2443], ["C", 0.6667, 0.1667, 0.2443], ["C", 0.8333, 0.5, 0.2443], ["C", 0.0, 0.8333, 0.2443], ["C", 0.0, 0.3333, 0.2443], ["H", 0.1667, 0.6667, 0.2688], ["H", 0.3333, 0.0, 0.2688], ["H", 0.1667, 0.1667, 0.2688], ["H", 0.3333, 0.5, 0.2688], ["H", 0.5, 0.8333, 0.2688], ["H", 0.5, 0.3333, 0.2688], ["H", 0.6667, 0.6667, 0.2688], ["H", 0.8333, 0.0, 0.2688], ["H", 0.6667, 0.1667, 0.2688], ["H", 0.8333, 0.5, 0.2688], ["H", 0.0, 0.8333, 0.2688], ["H", 0.0, 0.3333, 0.2688], ["Sc", 0.8261, 0.8385, 0.9322], ["Sc", 0.1428, 0.5564, 0.8072], ["O", 0.6885, 0.354, 0.6635], ["O", 0.838, 0.671, 0.6625], ["Sc", 0.5243, 0.1862, 0.8677], ["O", 0.5016, 0.491, 0.6642], ["O", 0.1283, 0.8787, 0.8494], ["O", 0.9182, 0.0073, 0.9034], ["Sc", 0.6745, 0.1849, 0.932], ["Sc", 0.532, 0.8507, 0.6926], ["Sc", 0.9755, 0.3476, 0.8709], ["O", 0.9918, 0.5195, 0.8449], ["Sc", 0.9445, 0.3788, 0.7516], ["Ca", 0.9262, 0.8684, 0.8643], ["Sc", 0.6582, 0.6423, 0.6928], ["O", 0.3633, 0.6636, 0.9061], ["O", 0.1079, 0.3835, 0.7857], ["O", 0.8117, 0.2328, 0.8394], ["Sc", 0.7218, 0.5796, 0.7581], ["O", 0.2095, 0.9362, 0.7801], ["O", 0.304, 0.712, 0.7799], ["O", 0.6618, 0.8174, 0.9621], ["O", 0.6205, 0.3257, 0.9052], ["O", 0.4693, 0.4666, 0.9044], ["Sc", 0.6743, 0.1931, 0.6925], ["O", 0.289, 0.7044, 0.8412], ["O", 0.3937, 0.4869, 0.8445], ["O", 0.8434, 0.7892, 0.7767], ["O", 0.6498, 0.7544, 0.9013], ["O", 0.5186, 0.0166, 0.9617], ["O", 0.659, 0.3304, 0.963], ["O", 0.1449, 0.8983, 0.7212], ["Sc", 0.1776, 0.516, 0.9331], ["O", 0.3703, 0.8458, 0.7193], ["O", 0.1532, 0.3414, 0.962], ["O", 0.6549, 0.4006, 0.7851], ["O", 0.5024, 0.0002, 0.6638], ["O", 0.308, 0.5073, 0.7315], ["O", 0.2836, 0.2149, 0.7297], ["Sc", 0.3241, 0.9826, 0.6921], ["Sc", 0.8859, 0.5266, 0.6937], ["Sc", 0.4577, 0.6719, 0.7564], ["Sc", 0.7771, 0.0026, 0.7509], ["O", 0.6, 0.7518, 0.7222], ["O", 0.8301, 0.1731, 0.6622], ["O", 0.8284, 0.1687, 0.9625], ["Sc", 0.2634, 0.0518, 0.8215], ["O", 0.3392, 0.1766, 0.961], ["O", 0.5034, 0.5025, 0.9648], ["Sc", 0.9874, 0.8547, 0.691], ["Sc", 0.9798, 0.6555, 0.938], ["O", 0.3402, 0.252, 0.7975], ["O", 0.4513, 0.0527, 0.8258], ["Sc", 0.7082, 0.7966, 0.8102], ["O", 0.8623, 0.9817, 0.8298], ["O", 0.1544, 0.8434, 0.663], ["O", 0.041, 0.2972, 0.7223], ["Sc", 0.132, 0.7092, 0.8643], ["Sc", 0.9646, 0.1423, 0.6901], ["Ca", 0.7325, 0.0184, 0.8728], ["Sc", 0.1827, 0.5002, 0.6958], ["O", 0.6429, 0.3885, 0.8463], ["O", 0.1323, 0.3539, 0.9034], ["O", 0.4896, 0.163, 0.7114], ["O", 0.6984, 0.6633, 0.8452], ["O", 0.339, 0.665, 0.9629], ["O", 0.0875, 0.2808, 0.8462], ["Sc", 0.1996, 0.7679, 0.7467], ["O", 0.6639, 0.815, 0.6631], ["O", 0.9286, 0.9745, 0.7196], ["O", 0.3345, 0.184, 0.8634], ["O", 0.0154, 0.5021, 0.6633], ["O", 0.0004, 0.008, 0.6614], ["Sc", 0.2663, 0.3265, 0.8714], ["O", 0.8462, 0.2247, 0.9051], ["O", 0.342, 0.6691, 0.6659], ["O", 0.8174, 0.1878, 0.7742], ["Sc", 0.9845, 0.1773, 0.9325], ["O", 0.5546, 0.5922, 0.7839], ["Sc", 0.4461, 0.8691, 0.8122], ["O", 0.1544, 0.8185, 0.9606], ["Sc", 0.4721, 0.6723, 0.8673], ["O", 0.5796, 0.4752, 0.723], ["O", 0.0069, 0.5047, 0.9619], ["O", 0.8702, 0.6915, 0.9029], ["Sc", 0.7981, 0.3941, 0.8163], ["O", 0.1072, 0.634, 0.9072], ["Sc", 0.5035, 0.6494, 0.9346], ["Sc", 0.0358, 0.9401, 0.7583], ["O", 0.604, 0.8748, 0.7799], ["O", 0.8337, 0.6821, 0.9632], ["Sc", 0.51, 0.4301, 0.815], ["O", 0.5396, 0.0436, 0.8971], ["O", 0.8503, 0.6748, 0.7181], ["O", 0.3335, 0.1553, 0.6632], ["O", 0.7037, 0.0395, 0.7128], ["Ca", 0.3573, 0.867, 0.9287], ["Sc", 0.6732, 0.5381, 0.8821], ["Sc", 0.9501, 0.1793, 0.8097], ["O", 0.1532, 0.3264, 0.6651], ["Ca", 0.4536, 0.1932, 0.7611], ["O", 0.9621, 0.5279, 0.7846], ["Sc", 0.4929, 0.3411, 0.9384], ["Sc", 0.1953, 0.3019, 0.7546], ["O", 0.0732, 0.5793, 0.7222], ["Sc", 0.4276, 0.313, 0.6972], ["O", 0.0228, 0.1051, 0.774], ["O", 0.574, 0.8428, 0.8407], ["O", 0.9802, 0.0052, 0.9615], ["O", 0.7946, 0.3578, 0.7207]]}, "structure_after_r2scan": {"lattice_angstrom": [[9.228, 5.328, 0.0], [-9.228, 5.328, 0.0], [0.0, 0.0, 43.8]], "sites_fractional": [["Si", 0.0025, 0.4986, 0.6256], ["Si", 0.1629, 0.8323, 0.6253], ["Si", 0.9991, 0.0011, 0.6244], ["Si", 0.1634, 0.3299, 0.6271], ["Si", 0.3326, 0.6646, 0.6279], ["Si", 0.3319, 0.1647, 0.6261], ["Si", 0.4982, 0.4969, 0.6272], ["Si", 0.6665, 0.8299, 0.6261], ["Si", 0.4984, 0.9992, 0.6253], ["Si", 0.6698, 0.3368, 0.626], ["Si", 0.8324, 0.6653, 0.6246], ["Si", 0.8302, 0.1674, 0.6247], ["C", 0.168, 0.6671, 0.6121], ["C", 0.3318, 0.9983, 0.6115], ["C", 0.1669, 0.1667, 0.6115], ["C", 0.3318, 0.4982, 0.613], ["C", 0.4994, 0.8318, 0.6125], ["C", 0.4999, 0.3324, 0.6123], ["C", 0.6645, 0.6634, 0.6116], ["C", 0.8309, 0.9992, 0.6114], ["C", 0.6637, 0.1669, 0.6113], ["C", 0.836, 0.5008, 0.6113], ["C", 0.9976, 0.833, 0.6108], ["C", 0.9994, 0.3317, 0.6111], ["Si", 0.1673, 0.6667, 0.5686], ["Si", 0.3331, 0.9997, 0.5683], ["Si", 0.1669, 0.1671, 0.5684], ["Si", 0.3329, 0.4996, 0.5691], ["Si", 0.4995, 0.8327, 0.5687], ["Si", 0.4999, 0.3332, 0.5687], ["Si", 0.6659, 0.6658, 0.5684], ["Si", 0.8326, 0.9997, 0.5682], ["Si", 0.6658, 0.1668, 0.5682], ["Si", 0.8339, 0.5, 0.5682], ["Si", 0.9995, 0.8332, 0.5679], ["Si", 0.0002, 0.3331, 0.5683], ["C", 0.1667, 0.5, 0.5539], ["C", 0.3333, 0.8333, 0.5539], ["C", 0.1667, 1.0, 0.5539], ["C", 0.3333, 0.3333, 0.5539], ["C", 0.5, 0.6667, 0.5539], ["C", 0.5, 0.1667, 0.5539], ["C", 0.6667, 0.5, 0.5539], ["C", 0.8333, 0.8333, 0.5539], ["C", 0.6667, 1.0, 0.5539], ["C", 0.8333, 0.3333, 0.5539], ["C", 0.0, 0.6667, 0.5539], ["C", 0.0, 0.1667, 0.5539], ["Si", 0.1667, 0.5, 0.5107], ["Si", 0.3333, 0.8333, 0.5107], ["Si", 0.1667, 1.0, 0.5107], ["Si", 0.3333, 0.3333, 0.5107], ["Si", 0.5, 0.6667, 0.5107], ["Si", 0.5, 0.1667, 0.5107], ["Si", 0.6667, 0.5, 0.5107], ["Si", 0.8333, 0.8333, 0.5107], ["Si", 0.6667, 1.0, 0.5107], ["Si", 0.8333, 0.3333, 0.5107], ["Si", 0.0, 0.6667, 0.5107], ["Si", 0.0, 0.1667, 0.5107], ["C", 0.1667, 0.6667, 0.4963], ["C", 0.3333, 0.0, 0.4963], ["C", 0.1667, 0.1667, 0.4963], ["C", 0.3333, 0.5, 0.4963], ["C", 0.5, 0.8333, 0.4963], ["C", 0.5, 0.3333, 0.4963], ["C", 0.6667, 0.6667, 0.4963], ["C", 0.8333, 0.0, 0.4963], ["C", 0.6667, 0.1667, 0.4963], ["C", 0.8333, 0.5, 0.4963], ["C", 0.0, 0.8333, 0.4963], ["C", 0.0, 0.3333, 0.4963], ["Si", 0.1667, 0.6667, 0.4532], ["Si", 0.3333, 0.0, 0.4532], ["Si", 0.1667, 0.1667, 0.4532], ["Si", 0.3333, 0.5, 0.4532], ["Si", 0.5, 0.8333, 0.4532], ["Si", 0.5, 0.3333, 0.4532], ["Si", 0.6667, 0.6667, 0.4532], ["Si", 0.8333, 0.0, 0.4532], ["Si", 0.6667, 0.1667, 0.4532], ["Si", 0.8333, 0.5, 0.4532], ["Si", 0.0, 0.8333, 0.4532], ["Si", 0.0, 0.3333, 0.4532], ["C", 1.0, 0.5, 0.439], ["C", 0.1667, 0.8333, 0.439], ["C", 0.0, 0.0, 0.439], ["C", 0.1667, 0.3333, 0.439], ["C", 0.3333, 0.6667, 0.439], ["C", 0.3333, 0.1667, 0.439], ["C", 0.5, 0.5, 0.439], ["C", 0.6667, 0.8333, 0.439], ["C", 0.5, 1.0, 0.439], ["C", 0.6667, 0.3333, 0.439], ["C", 0.8333, 0.6667, 0.439], ["C", 0.8333, 0.1667, 0.439], ["Si", 1.0, 0.5, 0.3957], ["Si", 0.1667, 0.8333, 0.3957], ["Si", 0.0, 0.0, 0.3957], ["Si", 0.1667, 0.3333, 0.3957], ["Si", 0.3333, 0.6667, 0.3957], ["Si", 0.3333, 0.1667, 0.3957], ["Si", 0.5, 0.5, 0.3957], ["Si", 0.6667, 0.8333, 0.3957], ["Si", 0.5, 1.0, 0.3957], ["Si", 0.6667, 0.3333, 0.3957], ["Si", 0.8333, 0.6667, 0.3957], ["Si", 0.8333, 0.1667, 0.3957], ["C", 0.1667, 0.6667, 0.3813], ["C", 0.3333, 0.0, 0.3813], ["C", 0.1667, 0.1667, 0.3813], ["C", 0.3333, 0.5, 0.3813], ["C", 0.5, 0.8333, 0.3813], ["C", 0.5, 0.3333, 0.3813], ["C", 0.6667, 0.6667, 0.3813], ["C", 0.8333, 0.0, 0.3813], ["C", 0.6667, 0.1667, 0.3813], ["C", 0.8333, 0.5, 0.3813], ["C", 0.0, 0.8333, 0.3813], ["C", 0.0, 0.3333, 0.3813], ["H", 0.1667, 0.6667, 0.3569], ["H", 0.3333, 0.0, 0.3569], ["H", 0.1667, 0.1667, 0.3569], ["H", 0.3333, 0.5, 0.3569], ["H", 0.5, 0.8333, 0.3569], ["H", 0.5, 0.3333, 0.3569], ["H", 0.6667, 0.6667, 0.3569], ["H", 0.8333, 0.0, 0.3569], ["H", 0.6667, 0.1667, 0.3569], ["H", 0.8333, 0.5, 0.3569], ["H", 0.0, 0.8333, 0.3569], ["H", 0.0, 0.3333, 0.3569], ["Si", 0.0022, 0.4981, 0.9994], ["Si", 0.1655, 0.8323, 0.9983], ["Si", 0.9993, 0.0034, 0.0003], ["Si", 0.1657, 0.3336, 0.9991], ["Si", 0.3359, 0.6665, 0.0001], ["Si", 0.3335, 0.1672, 0.9982], ["Si", 0.5006, 0.4987, 0.0021], ["Si", 0.6677, 0.8337, 0.0008], ["Si", 0.5023, 0.0018, 0.9991], ["Si", 0.6673, 0.3322, 0.0001], ["Si", 0.8338, 0.6696, 0.9998], ["Si", 0.8318, 0.1656, 0.0002], ["C", 0.1678, 0.6666, 0.0135], ["C", 0.3328, 0.9994, 0.0126], ["C", 0.1679, 0.1683, 0.0135], ["C", 0.3328, 0.499, 0.0144], ["C", 0.5009, 0.8343, 0.0139], ["C", 0.5006, 0.3319, 0.0146], ["C", 0.6676, 0.6669, 0.0149], ["C", 0.8324, 0.0003, 0.0149], ["C", 0.667, 0.1669, 0.0146], ["C", 0.8354, 0.5016, 0.013], ["C", 0.001, 0.8355, 0.0136], ["C", 0.9995, 0.3324, 0.0141], ["Si", 0.1669, 0.6667, 0.057], ["Si", 0.3329, 0.9997, 0.0566], ["Si", 0.1671, 0.1671, 0.057], ["Si", 0.3326, 0.4994, 0.0575], ["Si", 0.5001, 0.8336, 0.0573], ["Si", 0.4998, 0.3324, 0.0575], ["Si", 0.6672, 0.6669, 0.0578], ["Si", 0.8329, 0.0001, 0.0576], ["Si", 0.6665, 0.1665, 0.0574], ["Si", 0.8337, 0.5003, 0.057], ["Si", 0.0004, 0.8339, 0.0571], ["Si", 0.9999, 0.3331, 0.0573], ["C", 0.1667, 0.5, 0.0717], ["C", 0.3333, 0.8333, 0.0717], ["C", 0.1667, 1.0, 0.0717], ["C", 0.3333, 0.3333, 0.0717], ["C", 0.5, 0.6667, 0.0717], ["C", 0.5, 0.1667, 0.0717], ["C", 0.6667, 0.5, 0.0717], ["C", 0.8333, 0.8333, 0.0717], ["C", 0.6667, 1.0, 0.0717], ["C", 0.8333, 0.3333, 0.0717], ["C", 0.0, 0.6667, 0.0717], ["C", 0.0, 0.1667, 0.0717], ["Si", 0.1667, 0.5, 0.115], ["Si", 0.3333, 0.8333, 0.115], ["Si", 0.1667, 1.0, 0.115], ["Si", 0.3333, 0.3333, 0.115], ["Si", 0.5, 0.6667, 0.115], ["Si", 0.5, 0.1667, 0.115], ["Si", 0.6667, 0.5, 0.115], ["Si", 0.8333, 0.8333, 0.115], ["Si", 0.6667, 1.0, 0.115], ["Si", 0.8333, 0.3333, 0.115], ["Si", 0.0, 0.6667, 0.115], ["Si", 0.0, 0.1667, 0.115], ["C", 0.1667, 0.6667, 0.1294], ["C", 0.3333, 0.0, 0.1294], ["C", 0.1667, 0.1667, 0.1294], ["C", 0.3333, 0.5, 0.1294], ["C", 0.5, 0.8333, 0.1294], ["C", 0.5, 0.3333, 0.1294], ["C", 0.6667, 0.6667, 0.1294], ["C", 0.8333, 0.0, 0.1294], ["C", 0.6667, 0.1667, 0.1294], ["C", 0.8333, 0.5, 0.1294], ["C", 0.0, 0.8333, 0.1294], ["C", 0.0, 0.3333, 0.1294], ["Si", 0.1667, 0.6667, 0.1725], ["Si", 0.3333, 0.0, 0.1725], ["Si", 0.1667, 0.1667, 0.1725], ["Si", 0.3333, 0.5, 0.1725], ["Si", 0.5, 0.8333, 0.1725], ["Si", 0.5, 0.3333, 0.1725], ["Si", 0.6667, 0.6667, 0.1725], ["Si", 0.8333, 0.0, 0.1725], ["Si", 0.6667, 0.1667, 0.1725], ["Si", 0.8333, 0.5, 0.1725], ["Si", 0.0, 0.8333, 0.1725], ["Si", 0.0, 0.3333, 0.1725], ["C", 1.0, 0.5, 0.1867], ["C", 0.1667, 0.8333, 0.1867], ["C", 0.0, 0.0, 0.1867], ["C", 0.1667, 0.3333, 0.1867], ["C", 0.3333, 0.6667, 0.1867], ["C", 0.3333, 0.1667, 0.1867], ["C", 0.5, 0.5, 0.1867], ["C", 0.6667, 0.8333, 0.1867], ["C", 0.5, 1.0, 0.1867], ["C", 0.6667, 0.3333, 0.1867], ["C", 0.8333, 0.6667, 0.1867], ["C", 0.8333, 0.1667, 0.1867], ["Si", 1.0, 0.5, 0.2299], ["Si", 0.1667, 0.8333, 0.2299], ["Si", 0.0, 0.0, 0.2299], ["Si", 0.1667, 0.3333, 0.2299], ["Si", 0.3333, 0.6667, 0.2299], ["Si", 0.3333, 0.1667, 0.2299], ["Si", 0.5, 0.5, 0.2299], ["Si", 0.6667, 0.8333, 0.2299], ["Si", 0.5, 1.0, 0.2299], ["Si", 0.6667, 0.3333, 0.2299], ["Si", 0.8333, 0.6667, 0.2299], ["Si", 0.8333, 0.1667, 0.2299], ["C", 0.1667, 0.6667, 0.2443], ["C", 0.3333, 0.0, 0.2443], ["C", 0.1667, 0.1667, 0.2443], ["C", 0.3333, 0.5, 0.2443], ["C", 0.5, 0.8333, 0.2443], ["C", 0.5, 0.3333, 0.2443], ["C", 0.6667, 0.6667, 0.2443], ["C", 0.8333, 0.0, 0.2443], ["C", 0.6667, 0.1667, 0.2443], ["C", 0.8333, 0.5, 0.2443], ["C", 0.0, 0.8333, 0.2443], ["C", 0.0, 0.3333, 0.2443], ["H", 0.1667, 0.6667, 0.2688], ["H", 0.3333, 0.0, 0.2688], ["H", 0.1667, 0.1667, 0.2688], ["H", 0.3333, 0.5, 0.2688], ["H", 0.5, 0.8333, 0.2688], ["H", 0.5, 0.3333, 0.2688], ["H", 0.6667, 0.6667, 0.2688], ["H", 0.8333, 0.0, 0.2688], ["H", 0.6667, 0.1667, 0.2688], ["H", 0.8333, 0.5, 0.2688], ["H", 0.0, 0.8333, 0.2688], ["H", 0.0, 0.3333, 0.2688], ["Sc", 0.8395, 0.8503, 0.9357], ["Sc", 0.1013, 0.5333, 0.805], ["O", 0.6893, 0.3504, 0.6635], ["O", 0.8336, 0.6653, 0.6627], ["Sc", 0.4965, 0.1382, 0.8673], ["O", 0.5025, 0.4928, 0.665], ["O", 0.0851, 0.8402, 0.8481], ["O", 0.9493, 0.006, 0.9045], ["Sc", 0.6659, 0.1617, 0.9322], ["Sc", 0.5152, 0.8389, 0.6913], ["Sc", 0.9477, 0.3023, 0.8688], ["O", 0.9504, 0.4691, 0.8447], ["Sc", 0.9182, 0.3494, 0.7508], ["Ca", 0.8933, 0.8354, 0.8668], ["Sc", 0.6579, 0.6436, 0.6946], ["O", 0.3743, 0.6296, 0.9059], ["O", 0.0755, 0.3547, 0.7853], ["O", 0.7798, 0.1784, 0.8395], ["Sc", 0.7148, 0.5323, 0.7583], ["O", 0.1796, 0.8959, 0.7793], ["O", 0.2811, 0.6757, 0.7774], ["O", 0.6711, 0.8247, 0.9631], ["O", 0.6067, 0.2872, 0.9042], ["O", 0.5276, 0.4865, 0.9048], ["Sc", 0.6601, 0.1863, 0.6924], ["O", 0.231, 0.6773, 0.8372], ["O", 0.37, 0.4316, 0.8475], ["O", 0.8167, 0.7396, 0.7773], ["O", 0.6763, 0.7753, 0.903], ["O", 0.5125, 0.0073, 0.9618], ["O", 0.6633, 0.3257, 0.9624], ["O", 0.1364, 0.8901, 0.7208], ["Sc", 0.1902, 0.5088, 0.9311], ["O", 0.3658, 0.8504, 0.7187], ["O", 0.1561, 0.3378, 0.9614], ["O", 0.6098, 0.341, 0.7832], ["O", 0.4957, 0.9982, 0.6638], ["O", 0.2913, 0.4747, 0.7296], ["O", 0.2647, 0.1964, 0.7306], ["Sc", 0.3161, 0.9831, 0.6915], ["Sc", 0.8787, 0.5159, 0.6931], ["Sc", 0.4411, 0.6331, 0.7565], ["Sc", 0.7445, 0.9671, 0.7505], ["O", 0.5805, 0.745, 0.7226], ["O", 0.8197, 0.1686, 0.6619], ["O", 0.828, 0.1636, 0.9627], ["Sc", 0.234, 0.0016, 0.8225], ["O", 0.3431, 0.1798, 0.961], ["O", 0.5051, 0.4981, 0.9647], ["Sc", 0.9832, 0.8437, 0.6898], ["Sc", 0.9882, 0.647, 0.9374], ["O", 0.3032, 0.2003, 0.8], ["O", 0.4257, 0.0068, 0.8264], ["Sc", 0.6797, 0.7491, 0.8102], ["O", 0.8294, 0.9365, 0.8295], ["O", 0.1519, 0.8399, 0.6626], ["O", 0.0158, 0.2697, 0.7214], ["Sc", 0.0772, 0.668, 0.8653], ["Sc", 0.923, 0.1063, 0.6911], ["Ca", 0.6985, 0.9735, 0.8729], ["Sc", 0.1697, 0.4815, 0.6942], ["O", 0.6142, 0.3325, 0.8434], ["O", 0.1219, 0.3377, 0.901], ["O", 0.4786, 0.1624, 0.7116], ["O", 0.6746, 0.62, 0.8475], ["O", 0.3452, 0.6629, 0.9622], ["O", 0.0543, 0.2262, 0.8445], ["Sc", 0.1927, 0.7532, 0.7447], ["O", 0.6631, 0.8171, 0.6637], ["O", 0.8942, 0.9357, 0.7187], ["O", 0.3069, 0.133, 0.8649], ["O", 0.0128, 0.4981, 0.663], ["O", 0.9941, 0.0021, 0.6619], ["Sc", 0.2216, 0.2646, 0.8692], ["O", 0.831, 0.1891, 0.9045], ["O", 0.3357, 0.6636, 0.666], ["O", 0.7838, 0.1639, 0.7758], ["Sc", 0.987, 0.1731, 0.9328], ["O", 0.5285, 0.5494, 0.7855], ["Sc", 0.413, 0.8173, 0.8139], ["O", 0.1541, 0.8161, 0.9606], ["Sc", 0.4924, 0.6162, 0.8703], ["O", 0.5701, 0.4754, 0.7237], ["O", 0.0111, 0.4999, 0.9613], ["O", 0.8846, 0.6394, 0.8961], ["Sc", 0.7524, 0.3197, 0.8116], ["O", 0.1367, 0.6484, 0.9086], ["Sc", 0.5238, 0.6535, 0.9355], ["Sc", 0.9991, 0.8948, 0.7577], ["O", 0.5828, 0.8359, 0.7809], ["O", 0.84, 0.6822, 0.9616], ["Sc", 0.4773, 0.3791, 0.8146], ["O", 0.5268, 0.0107, 0.8974], ["O", 0.8495, 0.6613, 0.719], ["O", 0.3301, 0.1575, 0.6635], ["O", 0.7, 0.0345, 0.7121], ["Ca", 0.351, 0.8487, 0.9286], ["Sc", 0.6872, 0.4836, 0.8791], ["Sc", 0.9151, 0.132, 0.8093], ["O", 0.1525, 0.3232, 0.6646], ["Ca", 0.4066, 0.1396, 0.7612], ["O", 0.9102, 0.4875, 0.7831], ["Sc", 0.5041, 0.3381, 0.9386], ["Sc", 0.1604, 0.2716, 0.7532], ["O", 0.0628, 0.5593, 0.7226], ["Sc", 0.4103, 0.3123, 0.699], ["O", 0.9797, 0.0627, 0.7715], ["O", 0.5356, 0.7794, 0.8418], ["O", 0.9864, 0.0111, 0.9631], ["O", 0.7764, 0.3519, 0.7214]]}, "definitions": "The barrier for holes is the channel's valence edge less the insulator's, and that for electrons is the insulator's conduction edge less the channel's. By our own rule, the glass's valence edge passes over one filled level for every 20 anions, which in oxides usually puts it 0.2 to 0.7 eV under the highest, and with nitrogen can put it further. Its conduction edge passes over up to as many empty levels that are spread over fewer than ten atoms.", "run_times": ["r²SCAN and HSE06 on the channel's crystal (8 atoms): 8 s on 16 vCPUs (Intel Xeon).", "melt, quench and vibrations of the glass with PET-MAD, 6 runs (108 atoms): 1,963 to 2,852 s each on 4 vCPUs (AMD EPYC).", "r²SCAN relaxation of the glass in the DFT code, 6 runs (108 atoms): 158 to 622 s each on 16 vCPUs (AMD EPYC, Intel Xeon).", "levels of the glass in the DFT code, once with HSE06 and twice with dielectric-dependent PBE0, 6 runs (108 atoms): 505 to 975 s each on 16 vCPUs (AMD EPYC, Intel Xeon).", "melt and quench of the insulator on the channel with PET-MAD, 10 runs (278 atoms): 861 to 1,828 s each on 16 vCPUs (AMD EPYC, Intel Xeon).", "r²SCAN relaxation of the stack in the DFT code, 10 runs (374 atoms): 223 to 582 s each on 16 vCPUs (Intel Xeon)."]}